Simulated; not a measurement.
{"formula": "BaInVF6", "space_group": "P3m1", "property": "magnetic ground state among collinear orders", "method": {"name": "r²SCAN+U (U = 1 eV on V)", "program": "dft", "known_error": "On oxides and halides with a U in our tests, it told rightly whether a magnet has a net moment or is an antiferromagnet in 158 of 184, missed measured ordered moments by 0.3 μB on average, and gave an order to 10 of 11 that really have none. Its competing phases and elements may have used any of our builds. Put on one zero, their energies agreed within 0.13 meV per atom in nine of ten, but about one magnetic run in fifty ended in another state."}, "notes": ["The moments are spins alone, and a site's is that within a sphere whose radius is about 0.4 of its atom's shortest bond.", "In our tests on five chlorides and bromides, the gap in r²SCAN with a U was up to 1.5 eV too narrow. We have tested no fluoride, whose gap may be several eV too narrow."], "caution": "Some of these results are doubtful; see the notes after them.", "structure": {"cell": {"a": 5.814, "c": 4.627}, "sites": [["Ba", "1a", 0, 0, 0], ["In", "1b", "1/3", "2/3", 0.4671], ["V", "1c", "2/3", "1/3", 0.685], ["F", "3d", 0.5075, 0.4925, 0.9221], ["F", "3d", 0.8346, 0.1654, 0.4743]], "relaxed_in": "r²SCAN+U (U = 1 eV on V)", "starting_structure": "a calculated one from the Alexandria database"}, "values": {"magnetic_order": "ferromagnetic", "kind_of_order_is_decided_in_this_method": false, "net_moment_μB_per_formula_unit": 2.0, "magnetisation_T": 0.17, "site_moments_μB": {"V": 1.53}, "list_of_orders": [{"order": "spins opposed in none of the V–V pairs at 4.63 Å and 2/3 at 5.81 Å", "energy_meV_per_magnetic_atom": -0.2}, {"order": "spins opposed in all of the V–V pairs at 4.63 Å and 2/3 at 5.81 Å", "energy_meV_per_magnetic_atom": -0.2}, {"order": "spins opposed in all of the V–V pairs at 4.63 Å and none at 5.81 Å", "energy_meV_per_magnetic_atom": 0.0}, {"order": "parallel spins", "energy_meV_per_magnetic_atom": 0}]}, "ground_state": {"method": "r²SCAN+U", "program": "dft", "energy_above_hull_meV_per_atom": 49}, "notes_on_the_results": {"notes": ["By their coarse meshes of k-points, the list's energies can be several meV off.", "The lowest orders that were compared lie within 1 meV per magnetic atom of each other, so in this method the crystal would order only below about 10 K, if at all, unless other pairs of spins couple more strongly.", "The magnetic order is undecided, since the lowest states are too close to rank with confidence. One of them has opposed spins and no net moment, and the values are for another.", "No state is clearly lower than this one, of those found from five collinear starts. The list's distances and energies, per V, are from rougher runs with fewer k-points, on the structure relaxed from parallel spins. With the full k-points, and relaxed only where that promised a gain, the best other state lies 0.2 meV per V lower. That is so slight that parallel spins are shown by convention. The gap depends on the order: in r²SCAN+U and on the same k-points, another state, with opposed spins and no net moment, has a gap that is 0.10 eV wider. The list leaves out the state without moments, which lies at +2193.", "The electrons with a U may settle in several states, and this is the lowest that a search found in this cell."]}}